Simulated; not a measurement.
{"formula": "NaPu(HF2)2F2", "space_group": "P2_1/c", "property": "relaxed structure and formation energy", "method": {"name": "r²SCAN+U (U = 1 eV on Pu)", "program": "dft", "known_error": "On 18 oxides and halides of Np and Pu in our tests, each left out of the fit of its elements' energies, it missed measured formation enthalpies by 0.04 eV per atom on average, but, partly against estimated enthalpies, it put some halides 0.05 to 0.27 too low."}, "notes": ["The values with spin–orbit coupling rest on a further run, with no atom moved and the spins started along c. All the others leave it out.", "The hull is built from a list of measured and predicted phases of these elements, in the same method. Most of those were relaxed by a learned potential and then loosely by DFT, which in a few left the potential's cell as it was.", "The energies of the metals with a U, and of O₂, F₂ and Cl₂, each have a shift that is fitted to measured formation enthalpies.", "The density takes Pu's mass number as 244.", "The formation energy leaves out zero-point energy, which matters with so much hydrogen.", "A label such as F1 counts that element's sites, in the structure's order.", "The formation energy is relative to bcc Na, Pu's fitted energy, H₂ molecules and F₂'s fitted energy.", "Our list of phases has no other structure of this formula, so none was compared.", "The moments on plutonium are the spins alone, without the orbital moment, which opposes the spin and is usually as large or larger. The real moments on plutonium, and their order, may be quite different, or they may vanish. With five 5f electrons plutonium's real moment is about 1 μB at most, and with six it is zero, so a larger spin here doesn't mean a larger real moment.", "Plutonium has no stable isotope, so this crystal is radioactive.", "Its gap is called direct or indirect in the zone of the magnetic cell, which is twice as large as the crystal's primitive cell and folds its bands.", "The formation energy isn't corrected for spin–orbit coupling.", "In our tests on NpO₂ and PuO₂, the gap in r²SCAN+U was 0.9 to 1.4 eV too narrow (against the measured gaps in McCleskey et al., J. Appl. Phys. 113, 013515, 2013).", "With spin–orbit coupling a gap in r²SCAN+U is usually too narrow, so it needn't be nearer the real one than the gap without.", "r²SCAN+U can choose the wrong magnetic order, or give one to a crystal that really has none."], "caution": "Some of these results are doubtful; see the notes after them.", "structure": {"cell": {"a": 3.982, "b": 6.835, "c": 9.907, "beta": 107.78}, "sites": [["Na", "2a", 0, 0, 0], ["Pu", "2d", 0.5, 0, 0.5], ["H", "4e", 0.477, 0.0982, 0.8159], ["F", "4e", 0.0256, 0.1743, 0.5538], ["F", "4e", 0.378, 0.5162, 0.7502], ["F", "4e", 0.3792, 0.1652, 0.9004]], "relaxed_in": "r²SCAN+U (U = 1 eV on Pu)", "before_relaxation": {"source": "a calculated one from the Alexandria database", "space_group": "P2_1/c", "cell": {"a": 3.973, "b": 6.907, "c": 10.133, "beta": 106.07}, "sites": [["Na", "2a", 0, 0, 0], ["Pu", "2d", 0.5, 0, 0.5], ["H", "4e", 0.487, 0.1012, 0.813], ["F", "4e", 0.0257, 0.1722, 0.5544], ["F", "4e", 0.375, 0.5215, 0.7554], ["F", "4e", 0.3938, 0.1669, 0.9016]]}}, "values": {"formation_energy_eV_per_atom": -2.922, "energy_above_hull_meV_per_atom": 71, "band_gap_eV": 2.03, "gap_is_direct": true, "least_direct_gap_eV": 2.03, "density_g_per_cm3": 4.96, "volume_Å3_per_atom": 12.84, "magnetic_order": "antiferromagnetic", "kind_of_order_is_decided_in_this_method": true, "net_moment_μB_per_formula_unit": 0.0, "band_gap_with_spin_orbit_eV": 1.82, "dimensions_of_bonding": 3, "is_polar": false, "nearest_neighbours_Å": {"H–F": 1.12, "Na–F": 2.28, "Pu–F": 2.32}, "neighbours": {"Na": "8 F at 2.28 to 2.62 Å", "Pu": "8 F at 2.32 to 2.48 Å [PuF₈ cube]", "H": "2 F at 1.12 and 1.14 Å (168° apart)", "F1": "1 Na at 2.28 Å and 2 Pu at 2.32 and 2.43 Å", "F2": "1 H at 1.14 Å, 1 Pu at 2.37 Å and 1 Na at 2.48 Å", "F3": "1 H at 1.12 Å, 2 Na at 2.33 and 2.62 Å and 1 Pu at 2.48 Å"}, "shortest_distances_of_other_pairs_Å": {"Na–Pu": 3.96, "Na–Na": 3.98, "Pu–Pu": 3.98}, "lowest_mixture_of_other_formulas": [{"formula": "NaH2F3", "space_group": "Pnma", "share_of_atoms": 0.6, "formation_energy_eV_per_atom": -2.169, "structure_is_from": "OQMD"}, {"formula": "PuF3", "space_group": "P6_3cm", "share_of_atoms": 0.4, "formation_energy_eV_per_atom": -4.229, "structure_is_by_analogy": true}], "energy_above_that_mixture_meV_per_atom": 71}, "notes_on_the_results": {"notes": ["DFT reaches this structure both by itself and after a learned potential has taken the relaxation's first steps. No distortion of lower symmetry was looked for, except any that an order of spins or orbitals brings, so the crystal may be unstable against one.", "The lowest orders that were compared lie within 1 meV per magnetic atom of each other, so in this method the crystal would order only below about 10 K, if at all, unless other pairs of spins couple more strongly.", "Through its 8 F, Na shares edges with 2 Na and 4 Pu, and corners with 2 Pu. Through its 8 F, Pu shares edges with 4 Na and 2 Pu, and corners with 2 Na.", "Occupations of the f shells' natural orbitals, out of 1 for each spin, with U = 1 eV on Pu: Pu, majority 1.00, 0.99 × 4, 0.07, 0.04 and minority 0.05, 0.03, 0.02 × 2, 0.01 × 3. These 5f orbitals are found without spin–orbit coupling, which would mix them, so the real states are combinations of them.", "The electrons with a U may settle in several states, and this is the lowest that a search found in this cell.", "Its band edges weren't searched for again with spin–orbit coupling, so its gap with that may be too wide."]}, "run_times": {"relaxation_and_ground_state": ["The learned potential PET-OMat, first guess at the structure, which DFT may not use (20 atoms): 13 s on 4 vCPUs (AMD EPYC).", "r²SCAN+U single point, 9 runs (20 atoms, spin-polarised): from 29 s (30 k-points, light settings) to 7.1 min (36 k-points) on 4 vCPUs, summing to 18 min.", "r²SCAN+U single point, 11 runs (spin-polarised): from 13 s (40 atoms, 12 k-points, light settings) to 2.2 min (40 atoms, 72 k-points) on 16 vCPUs (Intel Xeon), summing to 9.4 min.", "r²SCAN+U search for the lowest filling of the orbitals, 3 runs (spin-polarised, light settings): from 38 s (40 atoms, 9 k-points) to 2.5 min (20 atoms, 18 k-points) on 4 vCPUs (AMD EPYC), summing to 5.0 min.", "r²SCAN+U relaxation, 3 runs (20 atoms, spin-polarised): from 32 s (40 k-points, 2 steps) to 3.8 min (36 k-points, 17 steps) on 16 vCPUs, summing to 5.0 min.", "r²SCAN+U single point with band energies, 3 runs (40 atoms, spin-polarised): from 46 s (72 k-points, bands at 57 k-points) to 98 s (72 k-points, bands at 39 k-points) on 16 vCPUs, summing to 3.2 min.", "r²SCAN+U+SOC single point with band energies (40 atoms, 18 k-points, bands at 14 k-points): 4.8 min on 16 vCPUs (AMD EPYC).", "Together these used 7.5 vCPU-hours."]}}